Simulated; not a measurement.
{"formula": "SrBi2Mo4O16", "space_group": "C2/c", "property": "band gap under pressure", "method": {"name": "r²SCAN, from cells of slightly less and more volume with the shape and atoms relaxed, at 0 K", "program": "dft", "known_error": "In our tests of r²SCAN on nine mostly stiff crystals without moments, the gap's dE/d ln V was on average 1.0 eV from the measured one and its dE/dP 7 meV per GPa, though a soft crystal's error per GPa can be many times that."}, "notes": ["The slopes leave out spin–orbit coupling, which can change them.", "The remaining notes are on the crystal's structure and ground state.", "With spin–orbit coupling a gap in r²SCAN is usually too narrow, so it needn't be nearer the real one than the gap without."], "caution": "The crystal's structure or ground state is in some doubt; see the notes after the results.", "values": {"gap_slope_with_pressure_meV_per_GPa": -88.4, "gap_slope_with_log_volume_eV": 4.12, "least_direct_gap_slope_with_log_volume_eV": 4.17, "hydrostatic_bulk_modulus_GPa": 46.6}, "structure": {"cell": {"a": 5.295, "b": 12.699, "c": 19.122, "beta": 90.93}, "sites": [["Sr", "4e", 0, 0.0288, 0.25], ["Bi", "8f", 0.0021, 0.1481, 0.4604], ["Mo", "8f", 0.0066, 0.2627, 0.8431], ["Mo", "8f", 0.0124, 0.4419, 0.0948], ["O", "8f", 0.1221, 0.141, 0.8183], ["O", "8f", 0.1286, 0.4198, 0.3267], ["O", "8f", 0.1466, 0.3272, 0.0517], ["O", "8f", 0.1588, 0.2462, 0.5745], ["O", "8f", 0.2145, 0.3103, 0.7172], ["O", "8f", 0.2333, 0.1456, 0.1398], ["O", "8f", 0.2371, 0.4859, 0.4635], ["O", "8f", 0.2451, 0.4581, 0.6096]], "relaxed_in": "r²SCAN", "starting_structure": "a guess, made by putting other elements into another crystal's structure, and relaxing or resizing it with learned potentials"}, "ground_state": {"method": "r²SCAN", "program": "dft", "energy_above_hull_meV_per_atom": 5, "band_gap_eV": 3.16, "band_gap_with_spin_orbit_eV": 2.93, "magnetic_order": "none"}, "notes_on_the_results": {"notes": ["With 2% less and more volume (steps of 0.02 in ln V), and the shape and atoms relaxed, the pressure changes by +1.02 and −0.85 GPa, which is a bulk modulus of 46.6 GPa. Each 1% of volume changes a by 0.26%, b by 0.19% and c by 0.56%, and the angles too.", "The r²SCAN gap changes by −83 meV when squeezed and by +82 meV when stretched, so dE/d ln V is 4.12 eV and dE/dP is −88.4 meV per GPa.", "The least direct gap changes by −84 meV when squeezed and by +83 meV when stretched, so its dE/d ln V is 4.17 eV and its dE/dP is −89.4 meV per GPa.", "The remaining notes are on the crystal's structure and ground state.", "The ground state's band edges weren't searched for again with spin–orbit coupling, so its gap with that may be too wide.", "Without spin–orbit coupling, a wide gap in r²SCAN of an oxide of Bi is typically within about 10% of the measured edge of absorption."]}, "run_times": {"this_property": ["r²SCAN relaxation in a fixed cell, 9 runs (46 atoms, 75 k-points): from 51 s (4 steps) to 3.2 min (6 steps) on 16 vCPUs, summing to 19 min.", "r²SCAN single point with band energies, 3 runs (46 atoms, 24 k-points, bands at 36 k-points): 47 to 49 s each on 16 vCPUs (Intel Xeon), summing to 2.4 min.", "Together these used 5.6 vCPU-hours."]}}